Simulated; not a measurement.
{"formula": "SrMgRh", "space_group": "P-62m", "property": "Bader charges", "method": {"name": "r²SCAN, with Bader's analysis of the density", "program": "our DFT code", "known_error": "In our tests on over 100 crystals, our DFT code's and VASP's mean charges of an element differed by 0.01 e in the median, and by about 0.3 e at most, in perchlorates, where our DFT code's match a calculation with all the electrons."}, "notes": ["Sites are numbered by element in the order of the structure's list, and are given only where an element's atoms differ by 0.05 e or more.", "A Bader charge is not an oxidation state: in a salt it's usually smaller, and in an alloy it also counts how the atoms share the space.", "Our own script averages the atoms' charges, and gives any maximum of the density on a bond between two like atoms of a non-metal or metalloid to those atoms.", "Electrons between the atoms, as in an electride, count as an atom's unless the density has a maximum there."], "caution": "The crystal's structure or ground state is in some doubt; see the notes after the results.", "values": {"mean_charges_e": {"Sr": 1.22, "Mg": 1.31, "Rh": -2.53}, "charges_of_unlike_sites_e": {"Rh1": -3.04, "Rh2": -2.27}, "mean_basin_volumes_Å3": {"Sr": 19.3, "Mg": 9.1, "Rh": 41.0}}, "structure": {"cell": {"a": 7.333, "c": 4.473}, "sites": [["Sr", "3f", 0.418, 0, 0], ["Mg", "3g", 0.7603, 0, 0.5], ["Rh", "1a", 0, 0, 0], ["Rh", "2d", "1/3", "2/3", 0.5]], "relaxed_in": "r²SCAN", "starting_structure": "a calculated one from the Alexandria database"}, "ground_state": {"method": "r²SCAN", "program": "our DFT code", "energy_above_hull_meV_per_atom": 60, "magnetic_order": "none"}, "notes_on_the_results": {"notes": ["The remaining notes are on the crystal's structure and ground state.", "Another structure of this formula, one from Alexandria in space group P4/nmm, lies 31 meV per atom below the crystal."]}, "run_times": {"this_property": ["Our DFT code, r²SCAN single point with Bader charges (9 atoms, 539 k-points): 35 s on 4 vCPUs (Intel Xeon)."]}}